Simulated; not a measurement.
{"formula": "Sr4Cu3Ga", "space_group": "Pmm2", "property": "orbital make-up of the electronic states", "method": {"name": "r²SCAN, with Löwdin's projections of the states", "program": "our DFT code", "known_error": "In our tests on 61 crystals, our DFT code and VASP agreed within 0.05 eV on a centre and 1 point on a share nine times in ten, but another choice of orbitals often changes a share by 10 to 60% of itself, and typically moves a centre by 0.1 eV, or by 0.3 for an early metal's d and 0.7 for a metal's p."}, "notes": ["Our DFT code projects the states on free atoms' orbitals, made orthogonal by Löwdin's method, and our own script averages over energy, so counts and shares are approximate.", "A shell's centre is the mean energy of the middle 80% of its filled states, over all its element's atoms, and its marks are the means around their 10% and 90% points. Its count includes its share of the bonds, so a formally empty shell has one too.", "Energies are from the Fermi level, and states are counted down to −12 eV, or −17 for Ga 4s and Ga 4p. A shell may have gaps between its marks, so its centre is a mean and needn't be a level. Weight in a distant band can pull a mark far out, and the centre too.", "Densities of states are of both spins, and are converged to about 5%, except beside narrow peaks and in dips. Those at the Fermi level are averaged over about 0.1 eV, so beside a steep edge they take in its tail.", "The rest of the states lies in shells that aren't named, such as most elements' outer s, or in no orbital, as between the atoms. Most metals' empty p shells aren't projected on, so their neighbours' counts and shares take in part of that weight.", "The empty d shell of Sr is projected on for the shares, and not for the counts.", "The d shell of Sr is wide enough to take in part of the neighbours' states, so its weight at the Fermi level can be too high."], "values": {"filled_shells": {"Cu 3d": {"electrons_per_atom": 9.9, "centre_eV": -2.94, "lower_mark_eV": -3.4, "upper_mark_eV": -2.4}, "Ga 4s": {"electrons_per_atom": 1.7, "centre_eV": -6.03, "lower_mark_eV": -7.1, "upper_mark_eV": -2.1}, "Ga 4p": {"electrons_per_atom": 3.2, "centre_eV": -1.55, "lower_mark_eV": -3.5, "upper_mark_eV": -0.2}}, "states_at_the_fermi_level_per_eV_per_atom": 0.73, "mean_states_per_eV_per_atom_in_ranges_from_the_fermi_level": {"−1.5 to 0 eV": 0.49, "−0.3 to 0 eV": 0.59, "0 to 0.3 eV": 0.72, "0 to 1.5 eV": 0.9}, "shares_at_the_fermi_level_percent": {"Sr 4d": 49, "Ga 4p": 19, "Cu 3d": 4, "the rest": 27}, "states_at_the_fermi_level_per_eV_per_atom_of_its_element": {"Sr 4d": 0.72, "Cu 3d": 0.075, "Ga 4s": 0.023, "Ga 4p": 1.12}}, "structure": {"cell": {"a": 4.473, "b": 4.574, "c": 11.337}, "sites": [["Sr", "1a", 0, 0, 0], ["Sr", "1b", 0, 0.5, 0.498], ["Sr", "1c", 0.5, 0, 0.7117], ["Sr", "1d", 0.5, 0.5, 0.2187], ["Cu", "1a", 0, 0, 0.3106], ["Cu", "1b", 0, 0.5, 0.8115], ["Cu", "1c", 0.5, 0, 0.4076], ["Ga", "1d", 0.5, 0.5, 0.9088]], "relaxed_in": "r²SCAN", "starting_structure": "a calculated one from the Alexandria database"}, "ground_state": {"method": "r²SCAN", "program": "our DFT code", "energy_above_hull_meV_per_atom": 55, "magnetic_order": "none"}, "notes_on_the_results": {"notes": ["Within 1.5 eV of the Fermi level the density of states, per eV and atom and averaged over about 0.1 eV, is highest (1.31) at +1.25 eV. Within 1.5 eV of the Fermi level it is lowest (0.28) at the lower end of that range."]}, "run_times": {"this_property": ["Our DFT code, r²SCAN single point with density of states, 2 runs (8 atoms, 192 k-points, 1,260-point k-mesh for the density of states): 49 to 53 s each on 16 vCPUs (AMD EPYC).", "Of these, the runs added for the analysis of the shells (methods run: r²SCAN) used 13 vCPU-minutes.", "Of these, the runs added for the analysis of the Fermi level (methods run: r²SCAN) used 14 vCPU-minutes.", "A calculation may also rest on runs that weren't added for it."]}}